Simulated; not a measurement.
{"formula": "Rb6HCl2F3", "space_group": "C2/m", "property": "refractive index and optical absorption", "method": {"name": "r²SCAN+rVV10 by independent particles, moved to HSE06's gap, without excitons, local fields, phonons or spin–orbit coupling", "program": "dft", "known_error": "In our tests on 54 crystals with direct gaps over 1.2 eV, it missed the refractive index measured below the gap by 3% on average, while Abbe numbers were about a quarter too high, and absorption near the edge was often only half the measured."}, "notes": ["The onsets rest on HSE06's gap, which is too narrow in such halides, and leave out excitons, which lower a real edge and so take back part of that error. In our tests on five, that gap lay from 1.5 eV under the measured edge of absorption to 0.3 above it.", "Coordinates of k are in the reciprocal axes of the conventional cell.", "The remaining notes are on the crystal's structure and ground state.", "The gap in r²SCAN+rVV10 is typically 20 to 30% too narrow, by our tests."], "values": {"refractive_index_at_long_wavelengths": 1.53, "electronic_permittivity": 2.34, "refractive_index_at_589_nm": 1.55, "refractive_index_at_589_nm_by_polarisation": {"along b": 1.54, "at 49° from a": 1.54, "at 35° from c": 1.55}, "birefringence_at_long_wavelengths": 0.011, "birefringence_at_589_nm": 0.013, "abbe_number": 42, "onset_of_direct_absorption_at_1_per_μm_eV": 5.08, "onset_above_band_gap_eV": 0.35, "onset_of_direct_absorption_at_10_per_μm_eV": 5.18, "direct_absorption_at_589_nm_per_μm": 0, "efficiency_of_an_ideal_solar_cell_0.5_μm_thick_by_direct_absorption_percent": 0.0}, "structure": {"cell": {"a": 18.465, "b": 4.204, "c": 8.49, "beta": 103.86}, "sites": [["Rb", "4i", 0.1557, 0, 0.6085], ["Rb", "4i", 0.1708, 0, 0.0576], ["Rb", "4i", 0.4917, 0, 0.2545], ["H", "2a", 0, 0, 0], ["Cl", "4i", 0.3326, 0, 0.6656], ["F", "2c", 0, 0, 0.5], ["F", "4i", 0.3336, 0, 0.1627]], "relaxed_in": "r²SCAN+rVV10", "starting_structure": "a calculated one from the Alexandria database"}, "ground_state": {"method": "r²SCAN+rVV10", "program": "dft", "energy_above_hull_meV_per_atom": 33, "magnetic_order": "none"}, "notes_on_the_results": {"notes": ["Every transition is moved up by 0.74 eV, which makes the least direct gap 5.08 eV, as in HSE06. The band gap in HSE06 is 4.73 eV, and without phonons nothing is absorbed between the two.", "The transition across r²SCAN+rVV10's least direct gap, at the zone-boundary point k = (0, 0, 0.5), is allowed: its Kane energy 2|p|²/m is 1.32 eV, as a mean over polarisations.", "Some polarisation reaches 1 per μm at 5.08 eV, and at 5.26 eV all of them do, a spread of 0.18 eV. The first polarisation lies at 4° from c and the last along b, 90° apart.", "Up to 12 eV, the mean ε₂, smoothed by 0.1 eV, has peaks of 1.0 at 5.6 eV and 1.8 at 9.3 eV."]}, "run_times": {"this_property": ["HSE06 single point with band energies (12 atoms, 25 k-points, bands at 7 k-points): 22 s on 16 vCPUs (Intel Xeon).", "r²SCAN+rVV10 single point with independent-particle optics (12 atoms, 60 k-points, 30-point k-mesh for the optics, 103 bands, k·p interpolation between the k-points): 43 s on 4 vCPUs (Intel Xeon).", "r²SCAN+rVV10 single point with independent-particle optics (12 atoms, 60 k-points, 1 k-point for the optics, 29 empty bands): 37 s on 4 vCPUs (Intel Xeon).", "Together these used 11 vCPU-minutes."]}}